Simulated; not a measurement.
{"formula": "AgFeSi2O6", "space_group": "C2/c", "property": "relaxed structure and formation energy", "method": {"name": "r²SCAN+U (U = 2.5 eV on Fe)", "program": "dft", "known_error": "On oxides and halides with a U in our tests, it missed measured formation enthalpies by 0.03 eV per atom and volumes by 1% on average. Its competing phases and elements may have used any of our builds. Put on one zero, their energies agreed within 0.13 meV per atom in nine of ten, but about one magnetic run in fifty ended in another state."}, "notes": ["A learned potential took the relaxation's first steps, and DFT finished it. No distortion of lower symmetry was looked for, except any that an order of spins or orbitals brings, so the crystal may be unstable against one.", "The hull is built from a list of measured and predicted phases of these elements, in the same method. Most of those were relaxed by a learned potential and then loosely by DFT, which in a few left the potential's cell as it was.", "The energies of the metals with a U, and of O₂, F₂ and Cl₂, each have a shift that is fitted to measured formation enthalpies.", "A label such as O1 counts that element's sites, in the structure's order.", "The formation energy is relative to fcc Ag, Fe's fitted energy, diamond Si and O₂'s fitted energy.", "Our list of phases has no other structure of this formula, so none was compared.", "Its gap is called direct or indirect in the zone of the magnetic cell, which is twice as large as the crystal's primitive cell and folds its bands.", "In our tests on oxides, the gap in r²SCAN with a U missed measured ones by 0.5 eV on average, and was about as often too wide as too narrow.", "r²SCAN+U can choose the wrong magnetic order, or give one to a crystal that really has none."], "structure": {"cell": {"a": 9.736, "b": 8.952, "c": 5.335, "beta": 106.89}, "sites": [["Ag", "4e", 0, 0.2037, 0.25], ["Fe", "4e", 0, 0.6055, 0.25], ["Si", "8f", 0.211, 0.0874, 0.7742], ["O", "8f", 0.1143, 0.429, 0.132], ["O", "8f", 0.1509, 0.0069, 0.9981], ["O", "8f", 0.1456, 0.2527, 0.7164]], "relaxed_in": "r²SCAN+U (U = 2.5 eV on Fe)", "before_relaxation": {"source": "a calculated one from the Open Quantum Materials Database", "space_group": "C2/c", "cell": {"a": 9.708, "b": 8.921, "c": 5.321, "beta": 107.11}, "sites": [["Ag", "4e", 0, 0.2061, 0.25], ["Fe", "4e", 0, 0.6033, 0.25], ["Si", "8f", 0.2097, 0.0882, 0.7723], ["O", "8f", 0.1144, 0.4293, 0.1337], ["O", "8f", 0.1472, 0.0073, 0.9945], ["O", "8f", 0.1465, 0.2562, 0.7155]]}}, "values": {"formation_energy_eV_per_atom": -2.307, "energy_above_hull_meV_per_atom": 32, "band_gap_eV": 2.06, "gap_is_direct": true, "least_direct_gap_eV": 2.06, "density_g_per_cm3": 4.72, "volume_Å3_per_atom": 11.12, "magnetic_order": "antiferromagnetic", "kind_of_order_is_decided_in_this_method": true, "net_moment_μB_per_formula_unit": 0.0, "dimensions_of_bonding": 3, "is_polar": false, "nearest_neighbours_Å": {"Si–O": 1.61, "Fe–O": 1.95, "Ag–O": 2.47}, "neighbours": {"Ag": "8 O (2 at 2.47, 4 at 2.52 and 2 at 2.87 Å) [2 more O at 3.43 Å]", "Fe": "6 O (2 at 1.95, 2 at 2.04 and 2 at 2.13 Å) [FeO₆ octahedron, angles 77 to 102°]", "Si": "4 O at 1.61 to 1.65 Å [SiO₄ tetrahedron, angles 106 to 118°]", "O1": "1 Si at 1.63 Å, 2 Fe at 2.04 and 2.13 Å and 1 Ag at 2.47 Å", "O2": "2 Si at 1.64 and 1.65 Å (140° apart) and 2 Ag at 2.52 and 2.87 Å", "O3": "1 Si at 1.61 Å, 1 Fe at 1.95 Å (Si–O–Fe 147°) and 1 Ag at 2.52 Å"}, "shortest_distances_of_other_pairs_Å": {"Si–Si": 3.09, "Ag–Si": 3.13, "Ag–Fe": 3.17, "Fe–Si": 3.2, "Fe–Fe": 3.27}, "lowest_mixture_of_other_formulas": [{"formula": "SiO2", "space_group": "P3_221", "share_of_atoms": 0.6, "formation_energy_eV_per_atom": -3.12, "structure_is_from": "the Materials Project"}, {"formula": "AgFeO2", "space_group": "R-3m", "share_of_atoms": 0.4, "formation_energy_eV_per_atom": -1.168, "structure_is_from": "the Materials Project"}], "energy_above_that_mixture_meV_per_atom": 32}, "notes_on_the_results": {"notes": ["Through its 8 O, Ag shares edges with 2 Ag, 3 Fe and 4 Si, and corners with 4 Si. Through its 6 O, Fe shares edges with 3 Ag and 2 Fe, and corners with 6 Si. Through its 4 O, Si shares edges with 2 Ag, and corners with 2 Ag, 3 Fe and 2 Si (Si–O–Si 140°).", "Occupations of the d shells' natural orbitals, out of 1 for each spin, with U = 2.5 eV on Fe: Fe, majority 1.00 × 3, 0.99 × 2 and minority 0.23 × 2, 0.10, 0.09 × 2."]}, "run_times": {"relaxation_and_ground_state": ["The learned potential PET-OMat, first guess at the structure, which DFT may not use (20 atoms): 11 s on 4 vCPUs (AMD EPYC).", "r²SCAN+U single point, 8 runs (20 atoms): from 13 s (30 k-points, light settings) to 39 s (30 k-points, spin-polarised, light settings) on 4 vCPUs (Intel Xeon), summing to 3.3 min.", "r²SCAN+U single point, 10 runs (spin-polarised): from 7 s (40 atoms, 16 k-points, light settings) to 16 s (40 atoms, 84 k-points) on 16 vCPUs (AMD EPYC), summing to 89 s.", "r²SCAN+U relaxation, 2 runs (spin-polarised): 10 s (20 atoms, 45 k-points, 6 steps) and 14 s (40 atoms, 24 k-points, 4 steps) on 16 vCPUs (AMD EPYC).", "r²SCAN+U single point with band energies, 2 runs (40 atoms, 84 k-points, spin-polarised): 31 s (bands at 26 k-points) and 45 s (bands at 67 k-points) on 16 vCPUs (AMD EPYC).", "Together these used 64 vCPU-minutes."]}}